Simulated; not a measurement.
{"formula": "C6H20BGaO", "space_group": "P-1", "property": "effective masses", "method": {"name": "r²SCAN+rVV10 without spin–orbit coupling or phonons, as the bare bands' conductivity masses, averaged over each edge's carriers at 300 K", "program": "The DFT code and BoltzTraP2 26.3.1"}, "notes": ["A carrier's mass is the harmonic mean over directions.", "The distance to the next band is the least at one k-point, among the states within 0.1 eV of the edge.", "A density-of-states mass gives the effective density of states at 300 K, and can lie under the conductivity mass where a band isn't parabolic.", "Coordinates of k are in the reciprocal axes of the conventional cell.", "The remaining notes are on the crystal's structure and ground state.", "In a crystal of molecules, the gap in r²SCAN+rVV10 was typically 35 to 45% narrower than by G₀W₀ in our tests."], "caution": "Some of these results are doubtful; see the notes after them.", "structure": {"cell": {"a": 7.304, "b": 7.628, "c": 10.194, "alpha": 81.4, "beta": 74.3, "gamma": 63.16}, "sites": [["Ga", "2i", 0.2061, 0.3516, 0.2473], ["H", "2i", 0.0806, 0.5414, 0.724], ["H", "2i", 0.0337, 0.8811, 0.381], ["H", "2i", 0.0749, 0.7109, 0.0611], ["H", "2i", 0.0818, 0.1578, 0.2619], ["H", "2i", 0.115, 0.8922, 0.1234], ["H", "2i", 0.1414, 0.6841, 0.8406], ["H", "2i", 0.1591, 0.6401, 0.4466], ["H", "2i", 0.2133, 0.7122, 0.6326], ["H", "2i", 0.1905, 0.3328, 0.5049], ["H", "2i", 0.2415, 0.0025, 0.7137], ["H", "2i", 0.2615, -0.0163, 0.8837], ["H", "2i", 0.2787, 0.1851, 0.7783], ["H", "2i", 0.2403, 0.391, -0.0118], ["H", "2i", 0.364, 0.1054, 0.4281], ["H", "2i", 0.3787, 0.8428, 0.2216], ["H", "2i", 0.4041, 0.7952, 0.3924], ["H", "2i", 0.4441, 0.2969, 0.4058], ["H", "2i", 0.4115, 0.1531, 0.0353], ["H", "2i", 0.5012, 0.5974, 0.2834], ["H", "2i", 0.478, 0.3514, 0.0278], ["B", "2i", 0.0901, 0.6995, 0.7351], ["C", "2i", 0.0347, 0.7962, 0.1499], ["C", "2i", 0.1634, 0.7357, 0.3566], ["C", "2i", 0.2008, 0.0877, 0.8027], ["C", "2i", 0.3103, 0.2643, 0.4139], ["C", "2i", 0.3741, 0.7431, 0.3099], ["C", "2i", 0.3478, 0.309, 0.0551], ["O", "2i", 0.1224, 0.655, 0.2537]], "relaxed_in": "r²SCAN+rVV10", "starting_structure": "a measured one from the Crystallography Open Database"}, "values": {"electron_mass_mₑ": 1.0, "electron_masses_by_direction_mₑ": {"at 5° from [101]": 0.67, "at 20° from [11−1]": 1.3, "at 27° from [1−1−1]": 1.4}, "electron_density_of_states_mass_mₑ": 1.0, "effective_density_of_conduction_states_at_300_K_per_cm3": 2.6e+19, "conduction_bottom_at": "Γ", "distance_to_the_next_conduction_band_eV": 0.52, "hole_mass_mₑ": 19, "hole_masses_by_direction_mₑ": {"at 25° from [1−10]": 14, "at 11° from [111]": 16, "at 13° from [10−1]": 44}, "hole_density_of_states_mass_mₑ": 14, "effective_density_of_valence_states_at_300_K_per_cm3": 1.3e+21, "valence_top_at": "near k = (0.33, 0.16, 0)", "distance_to_the_next_valence_band_eV": 0.0}, "ground_state": {"method": "r²SCAN+rVV10", "program": "dft", "energy_above_hull_meV_per_atom": 168, "magnetic_order": "none"}, "notes_on_the_results": {"notes": ["The interpolation failed our checks on a uniform k-mesh of 120 points, so these masses are from one of 320, with any finer points near the band edges.", "The remaining notes are on the crystal's structure and ground state.", "Its volume ends 10% smaller than in the measured structure from which it began. The calculation leaves out thermal and zero-point expansion."], "on_the_method": {"known_error": "We have no test on crystals of molecules or on bands as narrow as its holes', whose masses depend strongly on the functional, and whose real carriers often hop as small polarons."}}, "run_times": {"this_property": ["r²SCAN+rVV10 single point with band energies, 13 runs (58 atoms, 24 k-points): from 8 s (bands at 1 k-point) to 72 s (bands at 795 k-points) on 16 vCPUs, summing to 6.0 min.", "BoltzTraP2, band interpolation and Boltzmann transport (58 atoms, 6 bands, 579 irreducible k-points): 5 s on 4 vCPUs (AMD EPYC).", "BoltzTraP2, band interpolation and Boltzmann transport (58 atoms, 6 bands, 1,697 irreducible k-points): 2.0 min on 32 vCPUs (Intel Xeon).", "Together these used 2.7 vCPU-hours."]}}